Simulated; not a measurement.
{"formula": "Sr2VN3", "space_group": "Cmce", "property": "electric field gradients and quadrupole couplings", "method": {"name": "r²SCAN", "program": "dft", "known_error": "In our tests on 74 crystals, 83 quadrupole couplings of various elements lay typically 10% from the measured ones, and within 25% four times in five, though small ones can be far off."}, "notes": ["The gradients are for atoms at rest. Vzz is the tensor's principal value of largest size. A coupling is the size of eQVzz/h, for the isotope's tabulated quadrupole moment Q (Stone, IAEA, INDC(NDS)-0833, 2021). A site's number counts its element's sites in the structure's order.", "The remaining notes are on the crystal's structure and ground state.", "The gap in r²SCAN is typically 20 to 30% too narrow, by our tests."], "caution": "Some of these results are doubtful; see the notes after them.", "values": {"sites": {"Sr1": {"Vzz_1e21_V_per_m2": -6.78, "asymmetry": 0.06, "isotope": "87Sr", "quadrupole_coupling_size_MHz": 50.0, "highest_NQR_line_MHz": 8.33}, "Sr2": {"Vzz_1e21_V_per_m2": -5.58, "asymmetry": 0.55, "isotope": "87Sr", "quadrupole_coupling_size_MHz": 41.2, "highest_NQR_line_MHz": 6.69}, "V": {"Vzz_1e21_V_per_m2": 3.35, "asymmetry": 0.47, "Vzz_axis": "along a", "isotope": "51V", "quadrupole_coupling_size_MHz": 4.21, "highest_NQR_line_MHz": 0.881}, "N1": {"Vzz_1e21_V_per_m2": -1.87, "asymmetry": 0.27, "isotope": "14N", "quadrupole_coupling_size_MHz": 0.926, "highest_NQR_line_MHz": 0.756}, "N2": {"Vzz_1e21_V_per_m2": 2.25, "asymmetry": 0.81, "isotope": "14N", "quadrupole_coupling_size_MHz": 1.11, "highest_NQR_line_MHz": 1.06}, "N3": {"Vzz_1e21_V_per_m2": 2.33, "asymmetry": 0.8, "isotope": "14N", "quadrupole_coupling_size_MHz": 1.15, "highest_NQR_line_MHz": 1.1}}}, "structure": {"cell": {"a": 5.702, "b": 11.004, "c": 12.299}, "sites": [["Sr", "8f", 0, 0.0532, 0.1456], ["Sr", "8f", 0, 0.1391, 0.5775], ["V", "8f", 0, 0.2475, 0.3363], ["N", "8e", 0.25, 0.2872, 0.25], ["N", "8f", 0, 0.0893, 0.3664], ["N", "8f", 0, 0.1605, 0.9536]], "relaxed_in": "r²SCAN", "starting_structure": "a guess, made by putting other elements into another crystal's structure, and relaxing or resizing it with learned potentials"}, "ground_state": {"method": "r²SCAN", "program": "dft", "energy_above_hull_meV_per_atom": 0, "magnetic_order": "none"}, "notes_on_the_results": {"notes": ["By Löwdin's projections, V's d orbitals hold 3.55 electrons, and dxy + dx²−y² − (dxz + dyz)/2 − dz² is +0.14, with z along the axis of Vzz. These counts move charge from anions to cations, so they compare only between sites with like neighbours, and to about 0.03 electron. A positive imbalance makes Vzz more positive, but uneven p orbitals, which aren't counted, often outweigh it.", "Where the asymmetry is near 1, Vzz's sign and axis say little."]}, "run_times": {"this_property": ["r²SCAN single point with electric field gradients (24 atoms, 120 k-points): 12 s on 16 vCPUs (AMD EPYC).", "r²SCAN single point (24 atoms, 120 k-points): 16 s on 16 vCPUs (AMD EPYC).", "Together these used 7.5 vCPU-minutes."]}}